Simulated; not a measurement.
{"material": "amorphous SiO₂/largely crystalline HfO₂ with an oxide layer of 75% Y and 25% Eu", "family": "dipole layers between amorphous silica and largely crystalline hafnia", "design": {"dopant": "Y", "codopant": "Eu", "share": 25}, "added_cations_1e14_per_cm2": {"Eu": 1.81, "Y": 5.44}, "method": "Learned potentials made this structure. NEP89 quenched the two films, and PET-MAD relaxed them, and then, with every mass set to 25 u, melted the middle of the stack at 5000 K, held it at 3200 K for 4.5 ps, cooled it to 1400 K in 9 ps and then to 100 K, and relaxed it. r²SCAN in VASP at 420 eV (PAW, Γ point, dipole correction) then relaxed it for up to 12 steps, towards 0.12 eV/Å. Atoms tagged 0 stayed where the potentials put them, and those tagged 2 moved as one body. A threshold shift is the vacuum step of a blank, which is the same stack with a layer of HfO₂, less this stack's. The learned potential is poor for open 4f shells, so it melted Y in place of Eu, and only the DFT relaxation tells the two apart. There Eu is trivalent, with its 4f electrons held in the core, so their levels are left out of the gap. Our DFT code has no PAW file of Eu, Gd or Yb with 4f in the core, so VASP calculated these cells. The undoped ones are our DFT code's.", "check_against_measurements": "This method missed its check: for six elements, differences between mean shifts were 0.32 V off, where 0.25 was allowed and predicting no change gives 0.44. That supports a large change's direction, and not its size. The other quantities are unchecked. No measured shift was compared for Eu. Measured with Y alone, in other stacks: −0.14 V for 0.1 nm of its oxide, and −0.22 V for 0.7 nm (Zheng et al., IEEE Transactions on Electron Devices, 2022).", "limits": "There is no silicon channel, gate metal or fixed charge, and the layer was put at the interface by hand. The potentials have no explicit long-range electrostatics. PET-MAD's energies favour large dipoles more than r²SCAN's do, so it probably exaggerates differences between layers. The slab's free faces can set its gap. The melt's height is fixed by an assumed volume for each oxide, which the added thickness mostly repeats.", "note": "This is one small glass. Its step scatters from glass to glass by 0.6 to 1.2 V, depending on the layer, so only the mean of many is a prediction. A state's shares are of its weight inside VASP's PAW spheres, and another division would give other shares.", "zero_of_the_shifts": "The blank only adds HfO₂ to HfO₂, which should shift nothing, yet its vacuum step lies 0.26 ± 0.05 V from that of the stack with no layer, for an unknown cause. So the zero of these shifts is unsure by about that much, and those from the blank were mostly more negative than the measured ones.", "threshold_shift_of_all_cells_V": {"mean": -0.601, "standard_error": 0.073, "cells": 128, "mean_from_the_stack_with_no_layer": -0.336}, "r2SCAN": {"vacuum_step_hafnia_less_silica_eV": -2.008, "slab_gap_eV": 3.602, "highest_filled_state_shares": {"O": 0.93, "Si": 0.01, "Hf": 0.0, "Y": 0.03, "Eu": 0.03}, "lowest_empty_state_shares": {"O": 0.21, "Si": 0.0, "Hf": 0.69, "Y": 0.1, "Eu": 0.01}, "threshold_shift_V": 0.328, "largest_force_left_eV_per_angstrom": 0.24, "dopants": {"Eu": {"effective_coordination_number": 5.2, "oxygen_bond_angstrom": 2.302, "share_of_its_oxygens_on_Si": 0.6, "share_of_its_oxygens_on_Hf": 0.4}, "Y": {"effective_coordination_number": 5.27, "oxygen_bond_angstrom": 2.27, "share_of_its_oxygens_on_Si": 0.46, "share_of_its_oxygens_on_Hf": 0.58}}, "Si_O_Si_bridges": 41, "oxygens_on_one_Si": 14, "O_O_bonds": 0}, "structure_from_the_learned_potentials": {"cell_angstrom": [10.5, 10.5, 30.0], "elements": "O O Si O O Si O Si Si O O O Si O O O O O O O O O O Si O O O O O Si Si O Si Si O O O O Si O O O O Si Si O Si Si Si O O Si Si O Si O O O Si O O O Si O Si O O Si O O O Si O O Hf O O O Hf O Hf O O O O O O Hf O O Hf O O O O O Hf O Hf O Hf O Hf O Hf Hf O Hf Hf Hf O Hf O O Hf O O Hf O Hf O Hf O O O O O O O O Hf Hf O Hf O O O O Hf O Hf O O O O O Y Y Y O O O O Y O Eu O O O Y O O Eu Y", "tags": "10111001000001111011110001100110010111100010001010000010110100100001101012122121121112211211112112221122221222212121212211221221111211122221121211111111111111111111", "positions_angstrom": [[6.97, 7.422, 11.712], [4.267, 9.809, 9.104], [1.941, 10.11, 11.805], [1.593, 4.458, 14.715], [0.407, 10.174, 12.245], [1.011, 0.326, 7.057], [6.202, 9.382, 7.184], [9.436, 9.84, 12.821], [4.406, 6.244, 7.526], [1.91, 1.123, 5.956], [3.037, 5.492, 7.916], [6.726, 3.792, 5.496], [10.164, 8.204, 6.944], [1.072, 6.377, 10.312], [0.135, 6.228, 13.435], [9.502, 8.555, 13.835], [8.404, 3.938, 11.659], [7.624, 4.59, 7.914], [2.254, 8.936, 10.696], [8.916, 0.603, 13.679], [7.278, 1.016, 16.087], [2.479, 0.774, 10.75], [8.337, 10.475, 8.174], [10.288, 6.881, 9.486], [7.386, 8.302, 9.223], [2.032, 4.036, 9.713], [8.485, 9.5, 11.531], [5.408, 3.419, 7.778], [9.9, 5.67, 8.48], [2.92, 0.647, 14.415], [6.17, 7.888, 13.02], [10.489, 1.35, 7.762], [3.357, 1.663, 6.482], [1.766, 5.065, 10.947], [8.288, 2.269, 6.843], [0.963, 4.202, 12.08], [3.01, 5.677, 11.802], [4.949, 4.814, 13.277], [8.005, 8.172, 10.72], [9.252, 4.658, 5.992], [2.946, 2.609, 7.763], [0.332, 9.541, 6.331], [2.825, 10.087, 13.159], [2.288, 4.052, 8.092], [7.985, 3.82, 6.524], [8.599, 2.178, 9.478], [7.702, 2.803, 10.762], [4.647, 9.438, 7.563], [2.762, 10.092, 9.618], [0.233, 6.815, 6.309], [1.908, 10.267, 8.281], [6.268, 4.406, 8.767], [8.918, 1.454, 8.081], [4.84, 5.424, 6.16], [3.966, 6.083, 13.039], [10.433, 8.205, 8.558], [6.101, 9.392, 13.554], [6.423, 3.672, 10.15], [7.622, 9.087, 7.838], [9.217, 7.137, 10.642], [4.16, 0.255, 6.71], [5.475, 5.844, 8.734], [0.448, 4.619, 13.568], [4.175, 7.852, 7.316], [10.364, 5.351, 6.948], [8.543, 8.26, 6.785], [1.026, 4.237, 7.09], [10.075, 7.228, 14.584], [3.37, 6.467, 14.537], [4.233, 2.712, 5.566], [7.042, 1.674, 11.694], [5.255, 3.833, 6.181], [6.542, 6.867, 14.248], [6.743, 0.726, 24.444], [6.721, 2.469, 20.266], [6.746, 4.225, 24.453], [1.492, 0.724, 24.444], [6.821, 3.102, 14.596], [2.788, 9.466, 24.075], [9.664, 3.773, 14.073], [6.723, 6.193, 20.347], [9.513, 2.474, 22.684], [2.932, 6.02, 18.62], [2.648, 9.659, 18.844], [5.777, 0.781, 20.851], [9.185, 7.726, 24.496], [6.791, 5.972, 22.492], [1.5, 2.601, 20.358], [5.844, 4.268, 20.701], [6.788, 9.476, 22.486], [1.768, 5.854, 20.269], [7.858, 10.462, 18.976], [0.259, 7.504, 20.838], [5.47, 7.767, 20.888], [6.792, 2.482, 22.49], [9.885, 10.475, 16.48], [7.058, 3.023, 16.607], [1.54, 5.97, 22.492], [2.79, 2.47, 24.078], [6.744, 7.727, 24.445], [6.63, 9.5, 20.257], [8.578, 2.753, 19.897], [8.039, 9.472, 24.07], [4.26, 9.468, 22.684], [0.126, 0.724, 22.97], [8.04, 2.472, 24.074], [0.791, 2.786, 18.553], [8.04, 5.973, 24.077], [2.789, 5.968, 24.079], [0.125, 7.723, 22.971], [3.933, 7.72, 24.502], [1.389, 9.297, 20.317], [3.938, 4.218, 24.504], [8.991, 3.25, 16.961], [5.374, 7.72, 22.974], [8.32, 5.518, 19.251], [4.262, 5.97, 22.691], [7.993, 9.936, 17.105], [1.492, 7.72, 24.447], [0.129, 4.223, 22.974], [5.551, 6.387, 18.73], [9.496, 7.312, 19.151], [9.184, 0.72, 24.495], [9.511, 9.474, 22.678], [6.02, 2.741, 18.369], [3.932, 0.715, 24.497], [1.542, 2.48, 22.491], [2.745, 7.678, 20.508], [0.324, 4.196, 20.792], [0.787, 0.711, 20.791], [4.013, 7.94, 18.904], [5.379, 4.222, 22.978], [0.357, 5.789, 18.656], [9.672, 3.943, 18.775], [2.934, 3.993, 20.223], [4.265, 2.472, 22.69], [1.538, 9.471, 22.488], [9.188, 4.221, 24.498], [5.374, 0.72, 22.972], [7.973, 7.866, 20.339], [7.234, 6.81, 16.259], [1.495, 4.222, 24.452], [0.135, 8.944, 18.762], [9.512, 5.973, 22.688], [4.305, 1.488, 14.242], [6.561, 4.989, 16.607], [4.415, 8.489, 15.184], [4.487, 4.446, 18.556], [2.21, 5.942, 16.438], [8.522, 7.866, 17.451], [3.035, 10.142, 15.672], [3.646, 4.202, 16.593], [6.394, 8.651, 16.254], [1.339, 9.406, 16.972], [1.668, 1.64, 14.622], [6.622, 1.058, 13.651], [4.607, 7.549, 12.696], [5.446, 9.273, 18.751], [3.312, 7.849, 16.943], [7.602, 4.74, 13.426], [0.679, 7.582, 15.73], [8.859, 6.327, 15.2], [10.002, 1.84, 15.21], [3.633, 3.578, 14.593]]}, "structure_after_r2SCAN": {"cell_angstrom": [10.5, 10.5, 30.0], "elements": "O O Si O O Si O Si Si O O O Si O O O O O O O O O O Si O O O O O Si Si O Si Si O O O O Si O O O O Si Si O Si Si Si O O Si Si O Si O O O Si O O O Si O Si O O Si O O O Si O O Hf O O O Hf O Hf O O O O O O Hf O O Hf O O O O O Hf O Hf O Hf O Hf O Hf Hf O Hf Hf Hf O Hf O O Hf O O Hf O Hf O Hf O O O O O O O O Hf Hf O Hf O O O O Hf O Hf O O O O O Y Y Y O O O O Y O Eu O O O Y O O Eu Y", "tags": "10111001000001111011110001100110010111100010001010000010110100100001101012122121121112211211112112221122221222212121212211221221111211122221121211111111111111111111", "positions_angstrom": [[6.98, 7.348, 11.68], [4.267, 9.809, 9.104], [1.834, 10.158, 11.722], [1.708, 4.204, 14.45], [0.286, 10.522, 11.92], [1.011, 0.326, 7.057], [6.202, 9.382, 7.184], [9.493, 9.905, 12.668], [4.406, 6.244, 7.526], [1.91, 1.123, 5.956], [3.037, 5.492, 7.916], [6.726, 3.792, 5.496], [10.164, 8.204, 6.944], [1.056, 6.313, 10.313], [0.295, 6.082, 13.346], [9.994, 8.622, 13.541], [8.27, 3.778, 11.799], [7.624, 4.59, 7.914], [2.109, 8.965, 10.621], [8.823, 0.484, 13.66], [7.357, 1.023, 16.007], [2.616, 0.771, 10.77], [8.337, 10.475, 8.174], [10.288, 6.881, 9.486], [7.386, 8.302, 9.223], [1.92, 3.934, 9.66], [8.415, 9.475, 11.523], [5.408, 3.419, 7.778], [9.9, 5.67, 8.48], [2.702, 0.446, 14.405], [5.878, 7.805, 12.747], [10.489, 1.35, 7.762], [3.357, 1.663, 6.482], [1.582, 4.899, 10.901], [8.288, 2.269, 6.843], [0.658, 4.028, 11.922], [2.857, 5.268, 11.814], [5.004, 4.775, 13.055], [7.991, 8.137, 10.709], [9.252, 4.658, 5.992], [2.946, 2.609, 7.763], [0.332, 9.541, 6.331], [2.508, 9.886, 13.158], [2.288, 4.052, 8.092], [7.985, 3.82, 6.524], [8.599, 2.178, 9.478], [7.641, 2.723, 10.751], [4.647, 9.438, 7.563], [2.771, 10.1, 9.607], [0.233, 6.815, 6.309], [1.908, 10.267, 8.281], [6.268, 4.406, 8.767], [8.918, 1.454, 8.081], [4.84, 5.424, 6.16], [3.894, 5.953, 12.814], [10.433, 8.205, 8.558], [5.674, 9.3, 13.26], [6.421, 3.672, 10.146], [7.622, 9.087, 7.838], [9.232, 7.142, 10.65], [4.16, 0.255, 6.71], [5.475, 5.844, 8.734], [0.4, 4.442, 13.48], [4.175, 7.852, 7.316], [10.364, 5.351, 6.948], [8.543, 8.26, 6.785], [1.026, 4.237, 7.09], [10.186, 7.211, 14.307], [3.371, 6.454, 14.295], [4.233, 2.712, 5.566], [6.929, 1.519, 11.552], [5.255, 3.833, 6.181], [6.168, 6.927, 14.117], [6.51, 0.281, 24.274], [6.502, 1.999, 20.078], [6.513, 3.78, 24.284], [1.259, 0.279, 24.275], [6.291, 2.939, 14.5], [2.554, 9.021, 23.906], [9.593, 3.771, 14.169], [6.478, 5.75, 20.194], [9.28, 2.029, 22.515], [2.629, 5.62, 18.421], [2.517, 9.252, 18.786], [5.461, 0.343, 20.69], [8.952, 7.28, 24.327], [6.558, 5.527, 22.323], [1.208, 2.164, 20.207], [5.603, 3.801, 20.56], [6.555, 9.03, 22.317], [1.494, 5.448, 20.116], [7.515, 10.323, 18.946], [0.005, 7.099, 20.699], [5.219, 7.337, 20.722], [6.559, 2.037, 22.321], [9.772, 10.247, 16.514], [6.828, 2.977, 16.459], [1.307, 5.525, 22.323], [2.557, 2.024, 23.909], [6.511, 7.282, 24.276], [6.376, 9.093, 20.096], [8.33, 2.438, 19.829], [7.806, 9.027, 23.901], [4.027, 9.023, 22.515], [-0.107, 0.278, 22.801], [7.807, 2.026, 23.905], [0.517, 2.4, 18.41], [7.807, 5.527, 23.908], [2.556, 5.522, 23.91], [-0.108, 7.277, 22.802], [3.7, 7.274, 24.333], [1.206, 8.865, 20.19], [3.705, 3.773, 24.335], [8.756, 3.14, 16.9], [5.141, 7.275, 22.805], [8.069, 5.178, 19.112], [4.029, 5.525, 22.522], [7.874, 9.869, 17.057], [1.259, 7.274, 24.278], [-0.104, 3.778, 22.805], [5.262, 5.853, 18.633], [9.256, 6.97, 19.013], [8.952, 0.275, 24.326], [9.278, 9.029, 22.51], [5.858, 2.526, 18.178], [3.7, 0.269, 24.328], [1.309, 2.034, 22.322], [2.506, 7.209, 20.378], [0.072, 3.77, 20.665], [0.54, 0.269, 20.638], [3.818, 7.464, 18.795], [5.146, 3.777, 22.809], [0.066, 5.424, 18.592], [9.426, 3.628, 18.714], [2.622, 3.577, 20.096], [4.032, 2.027, 22.522], [1.305, 9.026, 22.319], [8.955, 3.776, 24.329], [5.141, 0.275, 22.803], [7.706, 7.49, 20.162], [7.243, 6.879, 15.911], [1.262, 3.777, 24.283], [-0.005, 8.532, 18.637], [9.28, 5.528, 22.519], [4.107, 1.226, 14.119], [6.817, 4.983, 16.113], [4.374, 8.405, 15.161], [4.135, 3.988, 18.503], [2.251, 5.691, 16.109], [8.356, 7.731, 17.348], [2.91, 9.95, 15.668], [3.784, 3.996, 16.355], [6.443, 8.779, 15.996], [1.194, 9.14, 16.888], [1.437, 1.382, 14.656], [6.522, 0.852, 13.522], [4.474, 7.294, 12.134], [5.31, 8.73, 18.537], [3.287, 7.531, 16.814], [7.339, 4.667, 13.45], [0.625, 7.356, 15.633], [8.714, 6.603, 14.669], [9.839, 1.72, 15.298], [3.867, 3.373, 14.327]]}, "run_times": ["melt and quench of 2 cells with the learned potential PET-MAD, 64 runs (164 atoms): 2,312 to 5,777 s each on 4 vCPUs (AMD EPYC, Intel Xeon).", "r²SCAN relaxation in VASP, 128 runs (164 atoms): 1,114 to 4,416 s each on 16 vCPUs (AMD EPYC, Intel Xeon).", "HSE06 single point in VASP, 4 runs (164 atoms): 1,417 to 2,151 s each on 16 vCPUs (AMD EPYC)."]}